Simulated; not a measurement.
{"series": "on bare Al(111): M(CO)₆ dissociates at its bond to CO", "what_changes": "the central atom M", "about": "These values are gathered from the members' own records, and the series may have further members that aren't given here. A pair of members is compared in the methods that have both. The methods disagree on it if two put it in opposite orders, each by more than any stated margin, and it's otherwise too close to tell if one is within that margin. Signs are counted likewise. A percentage is null where the mean size is within the margin. Agreement between methods doesn't show that they're right.", "quantities": [{"quantity": "the barrier from the lowest earlier minimum on the surface to the saddle, in eV", "methods_and_checks": ["Plane-wave PAW DFT on slabs in the DFT code, with no zero-point terms. A learned potential proposed the structures, r²SCAN+rVV10 converged them, and any other method is a single point on those. This sort of step missed our check against measurements. Against 10 barriers from the gas to the dissociation of H₂, CH₄ and NH₃ on elemental metals, derived from experiments, r²SCAN+rVV10 was off by 0.34 eV on average (55% of their mean size), and too low in 9. Of 24 differences over 0.3 eV between those cases, r²SCAN+rVV10 had the right sign in 24, and was off by 0.26 eV (35%) on average. Most of the references are for a rigid face, where ours relaxes. That of H₂ on Ru is on the way in from the gas, where ours is a later saddle. No precursor was checked. RPBE has no dispersion term, so can put a state that dispersion binds, as it does a large adsorbed molecule, far too high. The methods' agreement is therefore also counted without it."], "members": [{"member": "Mo", "r²SCAN+rVV10": 0.77, "rev-vdW-DF2": 0.67, "RPBE": 1.35}, {"member": "W", "r²SCAN+rVV10": 0.22, "rev-vdW-DF2": 0.21, "RPBE": 1.34}], "agreement": {"margin": 0.03, "all methods but RPBE": {"on_each_member's_sign": {"agree": 2, "disagree": 0}, "on_each_pair's_order": {"agree": 1, "disagree": 0}}, "all methods": {"on_each_member's_sign": {"agree": 2, "disagree": 0}, "on_each_pair's_order": {"agree": 0, "disagree": 0, "too_close_to_tell": 1}}, "rev-vdW-DF2 against r²SCAN+rVV10": {"on_each_member's_sign": {"agree": 2, "disagree": 0}, "on_each_pair's_order": {"agree": 1, "disagree": 0}, "mean_difference": -0.055, "mean_absolute_difference_as_percent_of_the_mean_size": 11.1, "mean_absolute_difference_in_changes_between_members_as_percent_of_their_mean_size": 16.4}, "RPBE against r²SCAN+rVV10": {"on_each_member's_sign": {"agree": 2, "disagree": 0}, "on_each_pair's_order": {"agree": 0, "disagree": 0, "too_close_to_tell": 1}, "mean_difference": 0.85, "mean_absolute_difference_as_percent_of_the_mean_size": 171.7, "mean_absolute_difference_in_changes_between_members_as_percent_of_their_mean_size": 98.2}}}, {"quantity": "the largest rise on the whole way from the reactants to the products, any desorption included, in eV", "methods_and_checks": ["Plane-wave PAW DFT on slabs in the DFT code, with no zero-point terms. A learned potential proposed the structures, r²SCAN+rVV10 converged them, and any other method is a single point on those. This sort of step missed our check against measurements. Against 10 barriers from the gas to the dissociation of H₂, CH₄ and NH₃ on elemental metals, derived from experiments, r²SCAN+rVV10 was off by 0.34 eV on average (55% of their mean size), and too low in 9. Of 24 differences over 0.3 eV between those cases, r²SCAN+rVV10 had the right sign in 24, and was off by 0.26 eV (35%) on average. Most of the references are for a rigid face, where ours relaxes. That of H₂ on Ru is on the way in from the gas, where ours is a later saddle. No precursor was checked. RPBE has no dispersion term, so can put a state that dispersion binds, as it does a large adsorbed molecule, far too high. The methods' agreement is therefore also counted without it."], "members": [{"member": "Mo", "r²SCAN+rVV10": 0.77, "rev-vdW-DF2": 0.67, "RPBE": 1.54}, {"member": "W", "r²SCAN+rVV10": 0.22, "rev-vdW-DF2": 0.21, "RPBE": 1.53}], "agreement": {"margin": 0.03, "all methods but RPBE": {"on_each_member's_sign": {"agree": 2, "disagree": 0}, "on_each_pair's_order": {"agree": 1, "disagree": 0}}, "all methods": {"on_each_member's_sign": {"agree": 2, "disagree": 0}, "on_each_pair's_order": {"agree": 0, "disagree": 0, "too_close_to_tell": 1}}, "rev-vdW-DF2 against r²SCAN+rVV10": {"on_each_member's_sign": {"agree": 2, "disagree": 0}, "on_each_pair's_order": {"agree": 1, "disagree": 0}, "mean_difference": -0.055, "mean_absolute_difference_as_percent_of_the_mean_size": 11.1, "mean_absolute_difference_in_changes_between_members_as_percent_of_their_mean_size": 16.4}, "RPBE against r²SCAN+rVV10": {"on_each_member's_sign": {"agree": 2, "disagree": 0}, "on_each_pair's_order": {"agree": 0, "disagree": 0, "too_close_to_tell": 1}, "mean_difference": 1.04, "mean_absolute_difference_as_percent_of_the_mean_size": 210.1, "mean_absolute_difference_in_changes_between_members_as_percent_of_their_mean_size": 98.2}}}, {"quantity": "the saddle's energy from the gas, in eV", "methods_and_checks": ["Plane-wave PAW DFT on slabs in the DFT code, with no zero-point terms. A learned potential proposed the structures, r²SCAN+rVV10 converged them, and any other method is a single point on those. This sort of step missed our check against measurements. Against 10 barriers from the gas to the dissociation of H₂, CH₄ and NH₃ on elemental metals, derived from experiments, r²SCAN+rVV10 was off by 0.34 eV on average (55% of their mean size), and too low in 9. Of 24 differences over 0.3 eV between those cases, r²SCAN+rVV10 had the right sign in 24, and was off by 0.26 eV (35%) on average. Most of the references are for a rigid face, where ours relaxes. That of H₂ on Ru is on the way in from the gas, where ours is a later saddle. No precursor was checked. RPBE has no dispersion term, so can put a state that dispersion binds, as it does a large adsorbed molecule, far too high. The methods' agreement is therefore also counted without it."], "members": [{"member": "Mo", "r²SCAN+rVV10": 0.41, "rev-vdW-DF2": 0.34, "RPBE": 1.54}, {"member": "W", "r²SCAN+rVV10": -0.14, "rev-vdW-DF2": -0.13, "RPBE": 1.53}], "agreement": {"margin": 0.03, "all methods but RPBE": {"on_each_member's_sign": {"agree": 2, "disagree": 0}, "on_each_pair's_order": {"agree": 1, "disagree": 0}}, "all methods": {"on_each_member's_sign": {"agree": 1, "disagree": 1}, "on_each_pair's_order": {"agree": 0, "disagree": 0, "too_close_to_tell": 1}}, "rev-vdW-DF2 against r²SCAN+rVV10": {"on_each_member's_sign": {"agree": 2, "disagree": 0}, "on_each_pair's_order": {"agree": 1, "disagree": 0}, "mean_difference": -0.03, "mean_absolute_difference_as_percent_of_the_mean_size": 14.5, "mean_absolute_difference_in_changes_between_members_as_percent_of_their_mean_size": 14.5}, "RPBE against r²SCAN+rVV10": {"on_each_member's_sign": {"agree": 1, "disagree": 1}, "on_each_pair's_order": {"agree": 0, "disagree": 0, "too_close_to_tell": 1}, "mean_difference": 1.4, "mean_absolute_difference_as_percent_of_the_mean_size": 509.1, "mean_absolute_difference_in_changes_between_members_as_percent_of_their_mean_size": 98.2}}}, {"quantity": "the adsorption energy, in eV", "methods_and_checks": ["Plane-wave PAW DFT on slabs in the DFT code, with no zero-point terms. A learned potential proposed the structures, r²SCAN+rVV10 converged them, and any other method is a single point on those. This sort of step missed our check against measurements. Against 10 barriers from the gas to the dissociation of H₂, CH₄ and NH₃ on elemental metals, derived from experiments, r²SCAN+rVV10 was off by 0.34 eV on average (55% of their mean size), and too low in 9. Of 24 differences over 0.3 eV between those cases, r²SCAN+rVV10 had the right sign in 24, and was off by 0.26 eV (35%) on average. Most of the references are for a rigid face, where ours relaxes. That of H₂ on Ru is on the way in from the gas, where ours is a later saddle. No precursor was checked. RPBE has no dispersion term, so can put a state that dispersion binds, as it does a large adsorbed molecule, far too high. The methods' agreement is therefore also counted without it."], "members": [{"member": "Mo", "r²SCAN+rVV10": -0.36, "rev-vdW-DF2": -0.33, "RPBE": 0.19}, {"member": "W", "r²SCAN+rVV10": -0.36, "rev-vdW-DF2": -0.33, "RPBE": 0.19}], "agreement": {"margin": 0.03, "all methods but RPBE": {"on_each_member's_sign": {"agree": 2, "disagree": 0}, "on_each_pair's_order": {"agree": 0, "disagree": 0, "too_close_to_tell": 1}}, "all methods": {"on_each_member's_sign": {"agree": 0, "disagree": 2}, "on_each_pair's_order": {"agree": 0, "disagree": 0, "too_close_to_tell": 1}}, "rev-vdW-DF2 against r²SCAN+rVV10": {"on_each_member's_sign": {"agree": 2, "disagree": 0}, "on_each_pair's_order": {"agree": 0, "disagree": 0, "too_close_to_tell": 1}, "mean_difference": 0.03, "mean_absolute_difference_as_percent_of_the_mean_size": 8.3, "mean_absolute_difference_in_changes_between_members_as_percent_of_their_mean_size": null}, "RPBE against r²SCAN+rVV10": {"on_each_member's_sign": {"agree": 0, "disagree": 2}, "on_each_pair's_order": {"agree": 0, "disagree": 0, "too_close_to_tell": 1}, "mean_difference": 0.55, "mean_absolute_difference_as_percent_of_the_mean_size": 152.8, "mean_absolute_difference_in_changes_between_members_as_percent_of_their_mean_size": null}}}, {"quantity": "the reaction energy, in eV", "methods_and_checks": ["Plane-wave PAW DFT on slabs in the DFT code, with no zero-point terms. A learned potential proposed the structures, r²SCAN+rVV10 converged them, and any other method is a single point on those. This sort of step missed our check against measurements. Against 10 barriers from the gas to the dissociation of H₂, CH₄ and NH₃ on elemental metals, derived from experiments, r²SCAN+rVV10 was off by 0.34 eV on average (55% of their mean size), and too low in 9. Of 24 differences over 0.3 eV between those cases, r²SCAN+rVV10 had the right sign in 24, and was off by 0.26 eV (35%) on average. Most of the references are for a rigid face, where ours relaxes. That of H₂ on Ru is on the way in from the gas, where ours is a later saddle. No precursor was checked. RPBE has no dispersion term, so can put a state that dispersion binds, as it does a large adsorbed molecule, far too high. The methods' agreement is therefore also counted without it."], "members": [{"member": "Mo", "r²SCAN+rVV10": -0.69, "rev-vdW-DF2": -0.67, "RPBE": 0.58}, {"member": "W", "r²SCAN+rVV10": -0.62, "rev-vdW-DF2": -0.6, "RPBE": 0.66}], "agreement": {"margin": 0.03, "all methods but RPBE": {"on_each_member's_sign": {"agree": 2, "disagree": 0}, "on_each_pair's_order": {"agree": 1, "disagree": 0}}, "all methods": {"on_each_member's_sign": {"agree": 0, "disagree": 2}, "on_each_pair's_order": {"agree": 1, "disagree": 0}}, "rev-vdW-DF2 against r²SCAN+rVV10": {"on_each_member's_sign": {"agree": 2, "disagree": 0}, "on_each_pair's_order": {"agree": 1, "disagree": 0}, "mean_difference": 0.02, "mean_absolute_difference_as_percent_of_the_mean_size": 3.1, "mean_absolute_difference_in_changes_between_members_as_percent_of_their_mean_size": 0.0}, "RPBE against r²SCAN+rVV10": {"on_each_member's_sign": {"agree": 0, "disagree": 2}, "on_each_pair's_order": {"agree": 1, "disagree": 0}, "mean_difference": 1.27, "mean_absolute_difference_as_percent_of_the_mean_size": 194.7, "mean_absolute_difference_in_changes_between_members_as_percent_of_their_mean_size": 14.3}}}]}